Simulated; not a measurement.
{"formula": "Zr8Co2Rh", "space_group": "C2/m", "property": "orbital make-up of the electronic states", "method": {"name": "r²SCAN, with Löwdin's projections of the states", "program": "our DFT code", "known_error": "In our tests on 61 crystals, our DFT code and VASP agreed within 0.05 eV on a centre and 1 point on a share nine times in ten, but another choice of orbitals often changes a share by 10 to 60% of itself, and typically moves a centre by 0.1 eV, or by 0.3 for an early metal's d and 0.7 for a metal's p."}, "notes": ["Our DFT code projects the states on free atoms' orbitals, made orthogonal by Löwdin's method, and our own script averages over energy, so counts and shares are approximate.", "A shell's centre is the mean energy of the middle 80% of its filled states, over all its element's atoms, and its marks are the means around their 10% and 90% points. Its count includes its share of the bonds, so a formally empty shell has one too.", "Energies are from the Fermi level, and states are counted down to −12 eV, or −17 for Zr 4d. A shell may have gaps between its marks, so its centre is a mean and needn't be a level. Weight in a distant band can pull a mark far out, and the centre too.", "Densities of states are of both spins, and are converged to about 5%, except beside narrow peaks and in dips. Those at the Fermi level are averaged over about 0.1 eV, so beside a steep edge they take in its tail.", "The rest of the states lies in shells that aren't named, such as most elements' outer s, or in no orbital, as between the atoms. Most metals' empty p shells aren't projected on, so their neighbours' counts and shares take in part of that weight.", "The remaining notes are on the crystal's structure and ground state.", "r²SCAN puts the magnetic metals Cr, Fe and Co too low in energy beside many of their compounds, so one that has been made can seem unstable, most of all where that element is among its competing phases."], "structure": {"cell": {"a": 16.637, "b": 4.648, "c": 5.999, "beta": 110.15}, "sites": [["Zr", "4i", 0.0927, 0, 0.4782], ["Zr", "4i", 0.1777, 0, 0.0135], ["Zr", "4i", 0.2997, 0, 0.6535], ["Zr", "4i", 0.4686, 0, 0.2234], ["Co", "4i", 0.3312, 0, 0.2624], ["Rh", "2a", 0, 0, 0]], "relaxed_in": "r²SCAN", "starting_structure": "a calculated one from the Alexandria database"}, "values": {"filled_shells": {"Zr 4d": {"electrons_per_atom": 3.1, "centre_eV": -1.94, "lower_mark_eV": -3.6, "upper_mark_eV": -0.4}, "Co 3d": {"electrons_per_atom": 7.9, "centre_eV": -2.07, "lower_mark_eV": -2.9, "upper_mark_eV": -1.0}, "Rh 4d": {"electrons_per_atom": 8.3, "centre_eV": -3.26, "lower_mark_eV": -3.9, "upper_mark_eV": -1.8}}, "states_at_the_fermi_level_per_eV_per_atom": 0.65, "mean_states_per_eV_per_atom_in_ranges_from_the_fermi_level": {"−1.5 to 0 eV": 0.94, "−0.3 to 0 eV": 0.74, "0 to 0.3 eV": 0.74, "0 to 1.5 eV": 1.21}, "shares_at_the_fermi_level_percent": {"Zr 4d": 71, "Co 3d": 9, "Rh 4d": 4, "the rest": 16}, "states_at_the_fermi_level_per_eV_per_atom_of_its_element": {"Zr 4d": 0.64, "Co 3d": 0.31, "Rh 4d": 0.32}}, "ground_state": {"method": "r²SCAN", "program": "our DFT code", "energy_above_hull_meV_per_atom": 66, "magnetic_order": "none"}, "notes_on_the_results": {"notes": ["Within 1.5 eV of the Fermi level the density of states, per eV and atom and averaged over about 0.1 eV, is highest (1.61) at +1.20 eV. Within 1.5 eV of the Fermi level it is lowest (0.65) at the Fermi level."]}, "run_times": {"this_property": ["Our DFT code, r²SCAN single point with density of states (11 atoms, 448 k-points, 2,700-point k-mesh for the density of states): 98 s on 16 vCPUs (AMD EPYC)."]}}